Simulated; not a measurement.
{"formula": "BaPd2Se4", "space_group": "P2_1/m", "property": "electric field gradients and quadrupole couplings", "method": {"name": "r²SCAN+rVV10", "program": "dft", "known_error": "In our tests on 74 crystals, 83 quadrupole couplings of various elements lay typically 10% from the measured ones, and within 25% four times in five, though small ones can be far off."}, "notes": ["The gradients are for atoms at rest. Vzz is the tensor's principal value of largest size. A coupling is the size of eQVzz/h, for the isotope's tabulated quadrupole moment Q (Stone, IAEA, INDC(NDS)-0833, 2021). A site's number counts its element's sites in the structure's order."], "caution": "Some of these results are doubtful; see the notes after them.", "values": {"sites": {"Ba": {"Vzz_1e21_V_per_m2": -3.61, "asymmetry": 0.09, "Vzz_axis": "towards a neighbouring Se", "isotope": "137Ba", "quadrupole_coupling_size_MHz": 20.6, "highest_NQR_line_MHz": 10.3}, "Pd1": {"Vzz_1e21_V_per_m2": null}, "Pd2": {"Vzz_1e21_V_per_m2": null}, "Se1": {"Vzz_1e21_V_per_m2": 34.4, "asymmetry": 0.46}, "Se2": {"Vzz_1e21_V_per_m2": 53.8, "asymmetry": 0.06}, "Se3": {"Vzz_1e21_V_per_m2": 10.5, "asymmetry": 0.53}}}, "structure": {"cell": {"a": 6.961, "b": 7.073, "c": 7.579, "beta": 110.27}, "sites": [["Ba", "2e", 0.2805, 0.25, 0.4882], ["Pd", "2a", 0, 0, 0], ["Pd", "2e", 0.5192, 0.25, 0.0143], ["Se", "2e", 0.0443, 0.25, 0.7938], ["Se", "2e", 0.7863, 0.25, 0.4849], ["Se", "4f", 0.3724, 0.0018, 0.1533]], "relaxed_in": "r²SCAN+rVV10", "starting_structure": "a calculated one, made by putting other elements into a structure from the Materials Project or the Crystallography Open Database and relaxing it with the learned potential PET-OMat"}, "ground_state": {"method": "r²SCAN+rVV10", "program": "dft", "energy_above_hull_meV_per_atom": 0, "magnetic_order": "none"}, "notes_on_the_results": {"notes": ["In 10²¹ V/m², Vzz comes out as −3.75 (asymmetry 0.71) at Pd1 and +1.84 (asymmetry 0.89) at Pd2. That isn't given as a value, since it's what is left of large parts that cancel, on which our codes have disagreed.", "Where the asymmetry is near 1, Vzz's sign and axis say little.", "The remaining notes are on the crystal's structure and ground state.", "At its size, the gap in r²SCAN+rVV10 is typically 20 to 40% too narrow, by our tests, and can be under half the real one."]}, "run_times": {"this_property": ["r²SCAN+rVV10 single point with electric field gradients (14 atoms, 120 k-points): 15 s on 16 vCPUs (AMD EPYC)."]}}